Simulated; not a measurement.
{"formula": "Ba3Te2O9", "space_group": "P6_3/mmc", "property": "infrared spectrum", "method": {"name": "r²SCAN, from the harmonic vibrations at Γ and the Born charges", "program": "dft", "known_error": "In our tests of r²SCAN on 200 measured infrared and Raman lines of 41 crystals, half of the frequencies were within 1.6% and nine in ten within 7%, soft ones worst, but no intensity was compared with a measurement."}, "notes": ["By symmetry, the optical modes are 5A1g + 6E1g + 8E2g, seen in Raman spectra alone; 5A2u + 7E1u, seen in infrared spectra alone; and A1u + 2A2g + 6B1g + 2B1u + B2g + 5B2u + 6E2u, seen in neither.", "The lines are at their harmonic, transverse frequencies. Stability away from Γ wasn't calculated. Intensities are areas, averaged over directions and for a mole of the formula as it's written. A relative one has the largest as 100, and is null where symmetry forbids the line. Brackets give the direction of the field that is absorbed. Only the main shares of the kinetic energy are given. A line with no motion named may still stretch bonds.", "The values leave out spin–orbit coupling.", "The remaining notes are on the crystal's structure and ground state.", "The gap in r²SCAN is typically 20 to 30% too narrow, by our tests."], "values": {"infrared_active_lines": 12, "strongest_line_cm-1": 700, "its_intensity_km_per_mol": 2060, "total_intensity_km_per_mol": 7758, "highest_polar_longitudinal_frequency_cm-1": 759, "lines": [{"frequency_cm-1": 51, "symmetry": "E2u", "relative_intensity": null, "raman_active": false, "kinetic_energy": "Ba 72%"}, {"frequency_cm-1": 54, "symmetry": "E2g", "relative_intensity": null, "raman_active": true, "kinetic_energy": "Ba 40%, Te 37%, O 22%", "motion": "shifts Te₂O₉ groups"}, {"frequency_cm-1": 60, "symmetry": "A2g", "relative_intensity": null, "raman_active": false, "kinetic_energy": "O 100%", "motion": "turns Te₂O₉ groups"}, {"frequency_cm-1": 72, "symmetry": "B1g", "relative_intensity": null, "raman_active": false, "kinetic_energy": "Ba 74%, Te 19%"}, {"frequency_cm-1": 81, "symmetry": "A1g", "relative_intensity": null, "raman_active": true, "kinetic_energy": "Ba 100%"}, {"frequency_cm-1": 87, "symmetry": "E1u (⊥ c)", "relative_intensity": 17, "raman_active": false, "kinetic_energy": "Ba 83%"}, {"frequency_cm-1": 91, "symmetry": "A2u (∥ c)", "relative_intensity": 16, "raman_active": false, "kinetic_energy": "Ba 54%, Te 29%, O 17%"}, {"frequency_cm-1": 92, "symmetry": "B1g", "relative_intensity": null, "raman_active": false, "kinetic_energy": "Ba 78%"}, {"frequency_cm-1": 99, "symmetry": "E1g", "relative_intensity": null, "raman_active": true, "kinetic_energy": "Ba 90%"}, {"frequency_cm-1": 102, "symmetry": "B2u", "relative_intensity": null, "raman_active": false, "kinetic_energy": "Ba 96%"}, {"frequency_cm-1": 103, "symmetry": "E2g", "relative_intensity": null, "raman_active": true, "kinetic_energy": "Ba 94%"}, {"frequency_cm-1": 106, "symmetry": "E2u", "relative_intensity": null, "raman_active": false, "kinetic_energy": "O 52%, Ba 26%, Te 22%", "motion": "turns Te₂O₉ groups"}, {"frequency_cm-1": 106, "symmetry": "B1u", "relative_intensity": null, "raman_active": false, "kinetic_energy": "O 100%", "motion": "turns Te₂O₉ groups"}, {"frequency_cm-1": 113, "symmetry": "A2u (∥ c)", "relative_intensity": 0, "raman_active": false, "kinetic_energy": "Ba 93%"}, {"frequency_cm-1": 118, "symmetry": "E1g", "relative_intensity": null, "raman_active": true, "kinetic_energy": "Te 46%, O 44%", "motion": "turns Te₂O₉ groups"}, {"frequency_cm-1": 119, "symmetry": "B1g", "relative_intensity": null, "raman_active": false, "kinetic_energy": "Te 46%, Ba 46%"}, {"frequency_cm-1": 129, "symmetry": "E1u (⊥ c)", "relative_intensity": 30, "raman_active": false, "kinetic_energy": "Ba 66%, Te 19%, O 15%"}, {"frequency_cm-1": 130, "symmetry": "E2g", "relative_intensity": null, "raman_active": true, "kinetic_energy": "Ba 65%, Te 21%"}, {"frequency_cm-1": 142, "symmetry": "B2g", "relative_intensity": null, "raman_active": false, "kinetic_energy": "O 100%", "motion": "bends Te₂O₉ groups"}, {"frequency_cm-1": 170, "symmetry": "A1u", "relative_intensity": null, "raman_active": false, "kinetic_energy": "O 100%", "motion": "bends Te₂O₉ groups"}, {"frequency_cm-1": 202, "symmetry": "E2u", "relative_intensity": null, "raman_active": false, "kinetic_energy": "O 50%, Te 49%", "motion": "bends Te₂O₉ groups"}, {"frequency_cm-1": 216, "symmetry": "E1g", "relative_intensity": null, "raman_active": true, "kinetic_energy": "O 66%, Te 34%", "motion": "bends Te₂O₉ groups"}, {"frequency_cm-1": 227, "symmetry": "E2g", "relative_intensity": null, "raman_active": true, "kinetic_energy": "O 100%", "motion": "bends Te₂O₉ groups"}, {"frequency_cm-1": 235, "symmetry": "E1u (⊥ c)", "relative_intensity": 6, "raman_active": false, "kinetic_energy": "O 98%", "motion": "bends Te₂O₉ groups"}, {"frequency_cm-1": 261, "symmetry": "A2g", "relative_intensity": null, "raman_active": false, "kinetic_energy": "O 100%", "motion": "bends Te₂O₉ groups"}, {"frequency_cm-1": 264, "symmetry": "B1u", "relative_intensity": null, "raman_active": false, "kinetic_energy": "O 100%", "motion": "bends Te₂O₉ groups"}, {"frequency_cm-1": 273, "symmetry": "B2u", "relative_intensity": null, "raman_active": false, "kinetic_energy": "Te 76%, O 22%", "motion": "bends Te₂O₉ groups"}, {"frequency_cm-1": 277, "symmetry": "A1g", "relative_intensity": null, "raman_active": true, "kinetic_energy": "Te 77%, O 23%", "motion": "bends Te₂O₉ groups"}, {"frequency_cm-1": 296, "symmetry": "E1g", "relative_intensity": null, "raman_active": true, "kinetic_energy": "O 100%", "motion": "bends Te₂O₉ groups"}, {"frequency_cm-1": 303, "symmetry": "E2g", "relative_intensity": null, "raman_active": true, "kinetic_energy": "O 95%", "motion": "bends Te₂O₉ groups"}, {"frequency_cm-1": 310, "symmetry": "A2u (∥ c)", "relative_intensity": 65, "raman_active": false, "kinetic_energy": "O 77%, Te 21%", "motion": "bends Te₂O₉ groups"}, {"frequency_cm-1": 331, "symmetry": "E1u (⊥ c)", "relative_intensity": 8, "raman_active": false, "kinetic_energy": "O 96%", "motion": "bends Te₂O₉ groups"}, {"frequency_cm-1": 339, "symmetry": "E2u", "relative_intensity": null, "raman_active": false, "kinetic_energy": "O 100%", "motion": "bends Te₂O₉ groups"}, {"frequency_cm-1": 410, "symmetry": "B2u", "relative_intensity": null, "raman_active": false, "kinetic_energy": "O 83%, Te 15%", "motion": "bends Te₂O₉ groups"}, {"frequency_cm-1": 424, "symmetry": "B1g", "relative_intensity": null, "raman_active": false, "kinetic_energy": "O 96%", "motion": "bends Te₂O₉ groups"}, {"frequency_cm-1": 430, "symmetry": "E2g", "relative_intensity": null, "raman_active": true, "kinetic_energy": "O 82%, Te 18%", "motion": "bends Te₂O₉ groups"}, {"frequency_cm-1": 430, "symmetry": "E1u (⊥ c)", "relative_intensity": 55, "raman_active": false, "kinetic_energy": "O 82%, Te 18%", "motion": "bends Te₂O₉ groups"}, {"frequency_cm-1": 438, "symmetry": "A1g", "relative_intensity": null, "raman_active": true, "kinetic_energy": "O 86%", "motion": "bends Te₂O₉ groups"}, {"frequency_cm-1": 444, "symmetry": "E2u", "relative_intensity": null, "raman_active": false, "kinetic_energy": "O 97%", "motion": "stretches Te–O antisymmetrically"}, {"frequency_cm-1": 444, "symmetry": "E1g", "relative_intensity": null, "raman_active": true, "kinetic_energy": "O 97%", "motion": "stretches Te–O antisymmetrically"}, {"frequency_cm-1": 515, "symmetry": "A2u (∥ c)", "relative_intensity": 44, "raman_active": false, "kinetic_energy": "O 90%", "motion": "stretches Te–O"}, {"frequency_cm-1": 519, "symmetry": "E2g", "relative_intensity": null, "raman_active": true, "kinetic_energy": "O 96%", "motion": "stretches Te–O"}, {"frequency_cm-1": 519, "symmetry": "E1u (⊥ c)", "relative_intensity": 15, "raman_active": false, "kinetic_energy": "O 96%", "motion": "stretches Te–O"}, {"frequency_cm-1": 588, "symmetry": "B1g", "relative_intensity": null, "raman_active": false, "kinetic_energy": "O 87%", "motion": "stretches Te–O"}, {"frequency_cm-1": 632, "symmetry": "A1g", "relative_intensity": null, "raman_active": true, "kinetic_energy": "O 99%", "motion": "stretches Te–O symmetrically"}, {"frequency_cm-1": 632, "symmetry": "B2u", "relative_intensity": null, "raman_active": false, "kinetic_energy": "O 99%", "motion": "stretches Te–O symmetrically"}, {"frequency_cm-1": 694, "symmetry": "E2g", "relative_intensity": null, "raman_active": true, "kinetic_energy": "O 88%", "motion": "stretches Te–O antisymmetrically"}, {"frequency_cm-1": 695, "symmetry": "E1g", "relative_intensity": null, "raman_active": true, "kinetic_energy": "O 89%", "motion": "stretches Te–O antisymmetrically"}, {"frequency_cm-1": 700, "symmetry": "E1u (⊥ c)", "relative_intensity": 100, "raman_active": false, "kinetic_energy": "O 88%", "motion": "stretches Te–O antisymmetrically"}, {"frequency_cm-1": 701, "symmetry": "E2u", "relative_intensity": null, "raman_active": false, "kinetic_energy": "O 88%", "motion": "stretches Te–O antisymmetrically"}, {"frequency_cm-1": 725, "symmetry": "A2u (∥ c)", "relative_intensity": 20, "raman_active": false, "kinetic_energy": "O 98%", "motion": "stretches Te–O symmetrically"}, {"frequency_cm-1": 749, "symmetry": "B1g", "relative_intensity": null, "raman_active": false, "kinetic_energy": "O 94%", "motion": "stretches Te–O symmetrically"}, {"frequency_cm-1": 757, "symmetry": "A1g", "relative_intensity": null, "raman_active": true, "kinetic_energy": "O 92%", "motion": "stretches Te–O symmetrically"}, {"frequency_cm-1": 765, "symmetry": "B2u", "relative_intensity": null, "raman_active": false, "kinetic_energy": "O 92%", "motion": "stretches Te–O symmetrically"}]}, "structure": {"cell": {"a": 5.88, "c": 14.359}, "sites": [["Ba", "2c", "1/3", "2/3", 0.25], ["Ba", "4f", "1/3", "2/3", 0.5608], ["Te", "4e", 0, 0, 0.1495], ["O", "6h", 0.8572, 0.7144, 0.25], ["O", "12k", 0.1634, 0.3268, 0.0911]], "relaxed_in": "r²SCAN", "starting_structure": "a measured one from the Crystallography Open Database"}, "ground_state": {"method": "r²SCAN", "program": "dft", "energy_above_hull_meV_per_atom": 0, "magnetic_order": "none"}, "notes_on_the_results": {"notes": ["The Born charges, as means over directions and each element's atoms, are 2.86 for Ba, 4.35 for Te and −1.92 for O."]}, "run_times": {"this_property": ["r²SCAN DFPT Γ-point phonons, permittivity and Born charges with their ground state (28 atoms, 32 k-points, 32-point k-mesh for the density and further k-points of its own for the field's response): 91 s on 16 vCPUs (AMD EPYC)."]}}